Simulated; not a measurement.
{"material": "YPd₃ on GaN(10-10)", "family": "contacts to nitride semiconductors", "design": {"semiconductor": "GaN", "face": "(10-10)", "contact": "YPd3"}, "name": "YPd₃ on GaN(10-10)", "semiconductor": "GaN", "semiconductor_face": "(10-10)", "contact": "YPd3", "contact_structure": "relaxed from COD 1522384", "contact_space_group": "Pm-3m", "spin": "none, so any magnetic order is left out", "terminating_element": null, "segregated_element": null, "method": "Periodic cells of alternating semiconductor and contact, each with two interfaces and its own orientation of the contact, which takes the strain. The learned potential PET-MAD chose each cell's endings and arrangement. Our DFT code then relaxed all but the semiconductor's middle in r²SCAN (PAW, 480 eV). A barrier joins r²SCAN's Fermi level to the bulk's HSE06 band edges through the electrostatic potential in that middle, with spin–orbit coupling in the valence edge. It and the interface energy are means of the cell's two interfaces. The interface energy is against the bulk semiconductor and the strained contact, whose strain energy is the learned potential's, at the chemical potentials given, which are in the middle of any range that is left free, and against the pure element for any added atoms. That with no reservoir has each cell at the potentials that favour it least, of those that the two crystals allow. A relaxation has settled once its forces are under 0.12 eV/Å and the next step promises under 0.03 eV, or once they are under 0.35 eV/Å and two steps have gained under 0.03 eV.", "check_against_measurements": {"summary": "This method failed its comparison with measurements on such contacts. Against published electron barriers of 13 contacts on GaN and AlN, it was 1.16 eV off (root mean square), though studies of n-type and p-type layers differ by more than that among themselves. Within one study, the difference between two contacts was 1.00 eV off, which is worse than the 0.42 eV of predicting none. AlGaN₂, BN, most compounds and interface energies are unchecked. That comparison came before the search was made to favour stoichiometric faces, and a rerun of most of its cases was still worse than predicting none. The calculated gaps of GaN and AlN are 3.15 and 5.61 eV, against a measured 3.43 (Liu et al., MRS Proceedings) and 6.02 (Physical Review B 82, 075208, 2010). So these values are this method's, and aren't known to be a real contact's.", "properties": {}}, "notes": ["with one cell, the barrier is that of the arrangement found, and another search could give a different one", "every interface is clean and at 0 K; the search lets the outer 3 to 4 Å of each crystal mix, which for a reactive metal can take up most or all of the contact, as that may be only 11 Å thick", "the search is short and can miss the lowest arrangement, and the barriers have no image lowering or band bending", "the k-mesh is shifted to leave out the zone's centre, so states at a band's very edge aren't sampled; a negative barrier means that the Fermi level lies in the band, and its size is rough", "VASP supplied the band edges' small steps from the k-mesh to the true extrema, and the spin–orbit shift", "in choosing the cells, any more or less N than a stoichiometric face has was priced at whichever end of the semiconductor's range of chemical potentials favours it least"], "electron_barrier_eV": 0.99, "hole_barrier_eV": 2.17, "hse06_band_gap_eV": 3.15, "interface_energy_J_per_m2": 1.03, "interface_energy_with_no_reservoir_J_per_m2": 1.62, "values_are": "means over the cells", "cells_without_a_result": 0, "barrier_standard_error_eV": 0.35, "barrier_standard_error_is": "from the difference between a cell's two interfaces", "chemical_potentials_against_the_elements_eV": {"Ga": -0.65, "N": -0.65, "Y": -1.81, "Pd": -0.6}, "cells": [{"contact_face": "(100)", "contact_strains_percent": [5.8, -6.7], "area_angstrom2": 66.2, "formula": "Ga63N63Pd40Y16", "electron_barrier_eV": 0.99, "hole_barrier_eV": 2.17, "interface_energy_J_per_m2": 1.03, "rough_electron_barriers_at_the_semiconductors_upper_and_lower_faces_from_the_field_in_its_middle_eV": [1.34, 0.63], "k_mesh": [4, 4, 1], "largest_force_eV_per_angstrom": 0.093, "relaxation_settled": true, "thickest_mixed_layer_angstrom": 0.0, "contact_atoms": 56, "contact_atoms_over_3.6_angstrom_from_the_semiconductors": 40, "structure_from_the_learned_potential": {"lattice_angstrom": [[3.188, 5.194, 0.0], [-9.565, 5.194, 0.0], [-3.264, 2.163, 37.178]], "species": ["Pd", "Pd", "Pd", "Pd", "Pd", "Pd", "Pd", "Pd", "Pd", "Pd", "Pd", "Pd", "Y", "Y", "Y", "Y", "N", "Ga", "Ga", "N", "N", "N", "Ga", "Ga", "N", "N", "N", "N", "Ga", "Ga", "Ga", "Ga", "Ga", "Ga", "N", "N", "Ga", "Ga", "N", "N", "N", "N", "N", "N", "Ga", "Ga", "Ga", "Ga", "Ga", "N", "Ga", "N", "Ga", "N", "Ga", "N", "Ga", "N", "Ga", "N", "Ga", "N", "Ga", "N", "Ga", "N", "Ga", "N", "Ga", "N", "Ga", "N", "Ga", "N", "Ga", "N", "Ga", "N", "Ga", "N", "Ga", "N", "Ga", "N", "Ga", "N", "Ga", "N", "Ga", "N", "Ga", "N", "Ga", "N", "Ga", "N", "Ga", "N", "Ga", "N", "Ga", "N", "Ga", "N", "Ga", "N", "Ga", "N", "Ga", "N", "Ga", "N", "Ga", "Ga", "Ga", "N", "N", "N", "N", "Ga", "Ga", "N", "N", "Ga", "N", "Ga", "N", "Ga", "N", "Ga", "Ga", "N", "N", "N", "Ga", "Ga", "Ga", "Ga", "Ga", "N", "N", "N", "Y", "Pd", "Pd", "Y", "Y", "Y", "Pd", "Pd", "Pd", "Pd", "Pd", "Pd", "Pd", "Pd", "Pd", "Pd", "Y", "Y", "Y", "Y", "Pd", "Pd", "Pd", "Pd", "Pd", "Pd", "Pd", "Pd", "Pd", "Pd", "Pd", "Pd", "Y", "Y", "Y", "Y", "Pd", "Pd", "Pd", "Pd"], "cartesian_positions_angstrom": [[0.705, 1.722, -14.573], [-6.417, 5.608, -14.459], [-2.4, 6.966, -14.41], [-0.052, 5.467, -14.453], [-1.682, 2.886, -14.428], [2.265, 3.967, -14.455], [-4.087, 4.071, -14.398], [-4.819, 8.169, -14.376], [1.922, 5.819, -12.634], [-2.003, 5.101, -12.619], [-4.47, 5.941, -12.584], [-8.274, 5.356, -12.564], [0.009, 3.288, -12.117], [-3.143, 8.647, -12.094], [-3.265, 2.338, -12.071], [-6.396, 7.745, -11.99], [-4.786, 3.187, -10.253], [1.648, 5.227, -10.221], [-4.72, 5.24, -10.21], [1.594, 3.187, -10.218], [-1.592, 3.163, -10.204], [-4.788, 8.382, -10.181], [-1.643, 5.156, -10.166], [-8.019, 5.19, -10.135], [-0.006, 5.833, -9.271], [-6.371, 5.832, -9.243], [-3.18, 5.809, -9.172], [-0.008, 0.618, -9.16], [0.001, 2.564, -9.174], [-3.185, 7.757, -9.188], [-3.191, 2.602, -9.153], [-6.378, 7.791, -9.115], [0.001, 5.196, -7.385], [-6.373, 5.188, -7.37], [0.002, 3.237, -7.368], [-3.184, 8.424, -7.375], [-3.189, 5.19, -7.334], [-6.381, 10.386, -7.326], [-3.192, 3.233, -7.351], [-6.38, 8.431, -7.327], [-1.587, 5.828, -6.447], [-7.964, 5.83, -6.441], [1.583, 5.835, -6.444], [-4.787, 5.83, -6.442], [-1.59, 2.595, -6.429], [-4.772, 7.784, -6.424], [-1.599, 7.782, -6.427], [-7.98, 7.784, -6.419], [-1.591, 5.196, -4.593], [-1.594, 3.239, -4.607], [1.591, 5.198, -4.592], [1.592, 3.24, -4.602], [-4.784, 5.195, -4.59], [-4.784, 3.237, -4.607], [-7.968, 5.195, -4.59], [-4.781, 8.432, -4.605], [-3.188, 2.599, -3.682], [0.0, 5.836, -3.682], [0.0, 2.599, -3.682], [0.0, 0.642, -3.682], [-3.188, 7.792, -3.682], [-3.188, 5.836, -3.682], [-6.377, 7.792, -3.682], [-6.377, 5.836, -3.682], [0.0, 5.196, -1.841], [0.0, 3.239, -1.841], [0.0, 0.002, -1.841], [-6.377, 8.433, -1.841], [-3.188, 5.196, -1.841], [-3.188, 3.239, -1.841], [-6.377, 5.196, -1.841], [-3.188, 8.433, -1.841], [-1.594, 2.599, -0.92], [1.594, 5.836, -0.92], [1.594, 2.599, -0.92], [-7.971, 5.836, -0.92], [-4.783, 2.599, -0.92], [-1.594, 5.836, -0.92], [-4.783, 7.792, -0.92], [-4.783, 5.836, -0.92], [1.594, 5.196, 0.92], [1.594, 3.239, 0.92], [-7.971, 5.196, 0.92], [-4.783, 8.433, 0.92], [-1.594, 5.196, 0.92], [-1.594, 3.239, 0.92], [-4.783, 5.196, 0.92], [-4.783, 3.239, 0.92], [0.0, 2.599, 1.841], [0.0, 0.642, 1.841], [-6.377, 7.792, 1.841], [-6.377, 5.836, 1.841], [-3.188, 2.599, 1.841], [0.0, 5.836, 1.841], [-3.188, 7.792, 1.841], [-3.188, 5.836, 1.841], [0.0, 0.002, 3.682], [-6.377, 8.433, 3.682], [-6.377, 5.196, 3.682], [-3.188, 8.433, 3.682], [0.0, 5.196, 3.682], [0.0, 3.239, 3.682], [-3.188, 5.196, 3.682], [-3.188, 3.239, 3.682], [1.596, 2.608, 4.6], [-7.972, 5.84, 4.608], [-4.786, 7.796, 4.594], [-4.787, 5.836, 4.607], [-1.589, 2.595, 4.589], [1.597, 5.832, 4.611], [-4.783, 2.602, 4.588], [-1.595, 5.841, 4.597], [-1.575, 5.19, 6.422], [-7.997, 5.202, 6.44], [-4.796, 5.192, 6.439], [-1.578, 3.24, 6.417], [1.606, 3.249, 6.436], [-4.788, 3.242, 6.43], [-4.791, 8.435, 6.43], [1.606, 5.207, 6.463], [-3.175, 2.596, 7.308], [-3.194, 5.836, 7.336], [-0.002, 5.846, 7.362], [-3.194, 7.786, 7.323], [-6.388, 5.844, 7.38], [0.02, 2.621, 7.367], [0.007, 0.656, 7.416], [-6.385, 7.821, 7.381], [-3.136, 3.249, 9.128], [-6.538, 5.148, 9.163], [-3.107, 5.192, 9.145], [0.013, 3.311, 9.167], [-3.222, 8.396, 9.171], [-6.331, 8.469, 9.192], [-0.016, 5.259, 9.232], [-6.358, 10.426, 9.293], [-1.547, 2.674, 10.066], [-4.801, 7.709, 10.088], [-4.741, 2.737, 10.131], [1.581, 5.847, 10.201], [-1.609, 5.942, 10.147], [-7.967, 5.716, 10.341], [1.631, 2.757, 10.685], [-4.852, 5.295, 10.98], [-0.767, 3.531, 12.346], [-2.507, 5.79, 12.266], [1.099, 6.183, 12.409], [-7.331, 4.816, 12.407], [-5.262, 7.446, 12.542], [-4.346, 3.145, 12.63], [-0.231, 1.685, 14.324], [0.972, 4.207, 14.296], [-7.143, 6.818, 14.355], [-4.83, 5.257, 14.29], [-5.854, 9.322, 14.47], [-3.26, 7.824, 14.396], [-2.383, 3.669, 14.508], [-0.885, 6.274, 14.503], [-6.816, 4.605, 16.362], [-2.944, 5.737, 16.465], [-2.114, 1.676, 16.471], [1.827, 3.086, 16.666], [-5.237, 7.201, 16.451], [-4.477, 3.158, 16.439], [-0.583, 4.35, 16.632], [0.293, 0.481, 16.752], [-7.283, 6.373, 18.655], [-3.265, 7.778, 18.478], [-2.568, 3.719, 18.543], [1.457, 5.062, 18.662], [-4.906, 5.123, 18.526], [-0.918, 6.407, 18.545], [-0.16, 2.442, 18.655], [-5.7, 8.922, 18.654], [-6.911, 4.384, 20.646], [-2.929, 5.776, 20.528], [-2.156, 1.823, 20.69], [1.879, 3.138, 20.736], [-5.332, 7.0, 20.718], [-4.518, 3.142, 20.639], [-0.555, 4.413, 20.57], [0.269, 0.55, 20.669]]}, "structure_relaxed_in_r2scan": {"lattice_angstrom": [[3.188, 5.194, 0.0], [-9.565, 5.194, 0.0], [-3.27, 2.173, 37.083]], "species": ["Pd", "Pd", "Pd", "Pd", "Pd", "Pd", "Pd", "Pd", "Pd", "Pd", "Pd", "Pd", "Y", "Y", "Y", "Y", "N", "Ga", "Ga", "N", "N", "N", "Ga", "Ga", "N", "N", "N", "N", "Ga", "Ga", "Ga", "Ga", "Ga", "Ga", "N", "N", "Ga", "Ga", "N", "N", "N", "N", "N", "N", "Ga", "Ga", "Ga", "Ga", "Ga", "N", "Ga", "N", "Ga", "N", "Ga", "N", "Ga", "N", "Ga", "N", "Ga", "N", "Ga", "N", "Ga", "N", "Ga", "N", "Ga", "N", "Ga", "N", "Ga", "N", "Ga", "N", "Ga", "N", "Ga", "N", "Ga", "N", "Ga", "N", "Ga", "N", "Ga", "N", "Ga", "N", "Ga", "N", "Ga", "N", "Ga", "N", "Ga", "N", "Ga", "N", "Ga", "N", "Ga", "N", "Ga", "N", "Ga", "N", "Ga", "N", "Ga", "N", "Ga", "Ga", "Ga", "N", "N", "N", "N", "Ga", "Ga", "N", "N", "Ga", "N", "Ga", "N", "Ga", "N", "Ga", "Ga", "N", "N", "N", "Ga", "Ga", "Ga", "Ga", "Ga", "N", "N", "N", "Y", "Pd", "Pd", "Y", "Y", "Y", "Pd", "Pd", "Pd", "Pd", "Pd", "Pd", "Pd", "Pd", "Pd", "Pd", "Y", "Y", "Y", "Y", "Pd", "Pd", "Pd", "Pd", "Pd", "Pd", "Pd", "Pd", "Pd", "Pd", "Pd", "Pd", "Y", "Y", "Y", "Y", "Pd", "Pd", "Pd", "Pd"], "cartesian_positions_angstrom": [[0.755, 1.765, -14.508], [-6.401, 5.592, -14.403], [-2.385, 6.942, -14.365], [-0.054, 5.449, -14.39], [-1.669, 2.883, -14.393], [2.282, 4.011, -14.412], [-4.089, 4.053, -14.354], [-4.808, 8.172, -14.349], [1.941, 5.852, -12.598], [-2.047, 5.07, -12.594], [-4.46, 5.966, -12.583], [-8.305, 5.291, -12.584], [-0.0, 3.314, -12.117], [-3.16, 8.64, -12.068], [-3.312, 2.294, -12.099], [-6.413, 7.713, -11.982], [-4.787, 3.212, -10.235], [1.64, 5.232, -10.226], [-4.711, 5.263, -10.226], [1.593, 3.194, -10.2], [-1.587, 3.186, -10.176], [-4.787, 8.39, -10.143], [-1.637, 5.181, -10.176], [-8.032, 5.198, -10.163], [-0.004, 5.849, -9.26], [-6.376, 5.841, -9.252], [-3.177, 5.818, -9.162], [-0.011, 0.621, -9.157], [0.001, 2.564, -9.176], [-3.181, 7.763, -9.181], [-3.187, 2.622, -9.164], [-6.378, 7.8, -9.113], [0.001, 5.201, -7.394], [-6.374, 5.193, -7.389], [0.003, 3.243, -7.362], [-3.182, 8.432, -7.363], [-3.189, 5.192, -7.338], [-6.382, 10.389, -7.334], [-3.193, 3.239, -7.346], [-6.381, 8.435, -7.317], [-1.585, 5.832, -6.446], [-7.963, 5.832, -6.445], [1.582, 5.838, -6.444], [-4.79, 5.835, -6.445], [-1.591, 2.598, -6.434], [-4.772, 7.788, -6.426], [-1.596, 7.786, -6.429], [-7.981, 7.786, -6.42], [-1.59, 5.196, -4.597], [-1.594, 3.24, -4.604], [1.59, 5.198, -4.596], [1.592, 3.241, -4.597], [-4.786, 5.196, -4.596], [-4.783, 3.24, -4.602], [-7.968, 5.196, -4.596], [-4.781, 8.434, -4.601], [-3.188, 2.599, -3.682], [0.0, 5.836, -3.682], [0.0, 2.599, -3.682], [0.0, 0.642, -3.682], [-3.188, 7.792, -3.682], [-3.188, 5.836, -3.682], [-6.377, 7.792, -3.682], [-6.377, 5.836, -3.682], [0.0, 5.196, -1.841], [0.0, 3.239, -1.841], [0.0, 0.002, -1.841], [-6.377, 8.433, -1.841], [-3.188, 5.196, -1.841], [-3.188, 3.239, -1.841], [-6.377, 5.196, -1.841], [-3.188, 8.433, -1.841], [-1.594, 2.599, -0.92], [1.594, 5.836, -0.92], [1.594, 2.599, -0.92], [-7.971, 5.836, -0.92], [-4.783, 2.599, -0.92], [-1.594, 5.836, -0.92], [-4.783, 7.792, -0.92], [-4.783, 5.836, -0.92], [1.594, 5.196, 0.92], [1.594, 3.239, 0.92], [-7.971, 5.196, 0.92], [-4.783, 8.433, 0.92], [-1.594, 5.196, 0.92], [-1.594, 3.239, 0.92], [-4.783, 5.196, 0.92], [-4.783, 3.239, 0.92], [0.0, 2.599, 1.841], [0.0, 0.642, 1.841], [-6.377, 7.792, 1.841], [-6.377, 5.836, 1.841], [-3.188, 2.599, 1.841], [0.0, 5.836, 1.841], [-3.188, 7.792, 1.841], [-3.188, 5.836, 1.841], [0.0, 0.002, 3.682], [-6.377, 8.433, 3.682], [-6.377, 5.196, 3.682], [-3.188, 8.433, 3.682], [0.0, 5.196, 3.682], [0.0, 3.239, 3.682], [-3.188, 5.196, 3.682], [-3.188, 3.239, 3.682], [1.594, 2.605, 4.606], [-7.973, 5.84, 4.603], [-4.786, 7.792, 4.596], [-4.786, 5.836, 4.6], [-1.59, 2.592, 4.593], [1.597, 5.831, 4.608], [-4.784, 2.598, 4.593], [-1.595, 5.838, 4.594], [-1.581, 5.185, 6.431], [-7.995, 5.197, 6.444], [-4.798, 5.189, 6.44], [-1.582, 3.236, 6.417], [1.598, 3.247, 6.44], [-4.791, 3.238, 6.428], [-4.793, 8.434, 6.426], [1.603, 5.202, 6.467], [-3.18, 2.591, 7.317], [-3.196, 5.83, 7.333], [-0.003, 5.841, 7.359], [-3.198, 7.779, 7.326], [-6.392, 5.844, 7.37], [0.009, 2.614, 7.374], [0.006, 0.653, 7.408], [-6.386, 7.813, 7.376], [-3.151, 3.249, 9.124], [-6.508, 5.148, 9.169], [-3.135, 5.2, 9.161], [-0.012, 3.299, 9.17], [-3.233, 8.394, 9.159], [-6.332, 8.459, 9.184], [-0.03, 5.253, 9.235], [-6.357, 10.417, 9.285], [-1.578, 2.686, 10.1], [-4.796, 7.691, 10.099], [-4.757, 2.762, 10.152], [1.58, 5.81, 10.211], [-1.617, 5.944, 10.142], [-7.964, 5.729, 10.323], [1.628, 2.763, 10.657], [-4.851, 5.318, 11.009], [-0.757, 3.488, 12.348], [-2.493, 5.793, 12.268], [1.151, 6.164, 12.42], [-7.318, 4.822, 12.382], [-5.238, 7.482, 12.542], [-4.296, 3.138, 12.612], [-0.182, 1.639, 14.32], [0.925, 4.187, 14.28], [-7.119, 6.857, 14.312], [-4.818, 5.26, 14.255], [-5.892, 9.342, 14.442], [-3.225, 7.829, 14.368], [-2.348, 3.684, 14.486], [-0.847, 6.286, 14.498], [-6.808, 4.62, 16.314], [-2.934, 5.75, 16.446], [-2.082, 1.734, 16.47], [1.839, 3.086, 16.661], [-5.224, 7.21, 16.404], [-4.456, 3.18, 16.388], [-0.554, 4.386, 16.63], [0.293, 0.477, 16.758], [-7.287, 6.365, 18.636], [-3.237, 7.807, 18.421], [-2.558, 3.741, 18.522], [1.466, 5.068, 18.647], [-4.897, 5.145, 18.486], [-0.901, 6.429, 18.517], [-0.145, 2.461, 18.644], [-5.699, 8.902, 18.621], [-6.91, 4.369, 20.588], [-2.915, 5.809, 20.46], [-2.151, 1.85, 20.649], [1.885, 3.134, 20.69], [-5.328, 6.985, 20.682], [-4.507, 3.171, 20.616], [-0.54, 4.435, 20.578], [0.27, 0.544, 20.667]]}}], "notes_on_the_results": {"notes": ["the search could add or remove atoms at the chemical potentials given, as if from a reservoir, and the interface energy includes what that gained; had the two crystals been their only source, with pure elements left over, the same cells would give 1.62 J/m², or less if those elements reacted in turn"]}, "run_times": ["structure search with the learned potential PET-MAD (182 atoms): 876 s on 16 vCPUs (AMD EPYC).", "r²SCAN relaxation in our DFT code (182 atoms): 260 s on 16 vCPUs (AMD EPYC).", "r²SCAN single point in our DFT code (182 atoms): 1,462 s on 16 vCPUs (AMD EPYC)."]}